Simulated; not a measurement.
{"molecule": "GaMePh", "what": "The cross section and rate for the ionisation of methyl(phenyl)gallium by electrons, with its polarisability, in the gas", "formula": "C7H8Ga", "ligands": {"Me": "methyl", "Ph": "phenyl"}, "about": "Each species is calculated as one molecule in vacuum, in its lowest form found. Molecules are chosen to fill series, and some have never been made.", "series": ["The ions of MMePh, in the gas", "The ions of GaMeX, in the gas"], "method": {"structure": "The lowest form found of the neutral, a doublet, from starts that the learned potential OrbMol-v2 proposed. It was relaxed in ωB97X-D3(BJ), in PySCF.", "cross_section": "The binary-encounter-Bethe (BEB) model of Kim and Rudd (Phys. Rev. A 50, 3954), a formula with no fitted constant, on the binding and kinetic energies of Hartree–Fock orbitals from PySCF 2.15.1. Those are in def2-TZVP. The level with the largest share (99%) of the orbital that ωB97X-D3(BJ)'s ion lacks is moved to ωB97M-V's vertical ionisation energy, as is any that lies above that, and the others keep Hartree–Fock's energies, which are often too deep. The rates depend strongly on those levels, so they're rougher than the peak. It's the total over all the ions that a collision gives, but leaves out excitation followed by autoionisation. Orbitals of like energies are listed together. Atoms beyond Ne have that basis uncontracted, and SBKJC core potentials, after Huo and Kim (Chem. Phys. Lett. 319, 576). Ionisation from those cores is left out.", "on_G₀W₀'s_levels": "The same sum, on ωB97X-D3(BJ)'s orbitals in that basis, with their binding energies from PySCF's G₀W₀ (density-fitted, by analytic continuation), and with no level moved. Each estimates a band of the photoelectron spectrum, without spin–orbit coupling, though beyond about 20 eV a real band often breaks up into satellites. Levels that DFT puts deeper than 40 eV only keep DFT's energies, and are marked so. A level's make-up is Löwdin's, in the free atoms' orbitals. Each spin has levels of its own, which only roughly stand for the ion's multiplets.", "dipole_and_polarisability": "ωB97M-V without its VV10 term, in PySCF, with all electrons in x2c-TZVPPall and diffuse functions. The polarisability is the electronic part alone, from the dipole in small static fields."}, "checks_against_measurements": ["On 13 measured peak cross sections of main-group molecules (etchants, CO2 and halides of Si, Ga, Ge and Sn), BEB on Hartree–Fock's levels is off by a mean of 1.54 Å² (20.6%), and it misses the limits that were set beforehand (20% in values, 50% in their differences, and 85% of those with the right sign). Its mean signed error is -9.8%, and its largest is 3.71 Å². Its differences between related molecules are 38% off, and 10 of the 11 that are clearly not zero have the right sign. On those 13, BEB on G₀W₀'s levels is off by 22.7%, and misses the limits too. On 7 more (alcohols, oxides of nitrogen and C2H2), which are too few to judge, the two are off by 12.5% and 20.6%, or 16.1% and 19.5% with a rough value for SiMe4.", "The rates, and the cross sections away from the peak, aren't checked.", "On 240 measured photoelectron bands up to 20 eV, of 50 small closed-shell molecules with no metal (matched in order), G₀W₀ is off by a mean of 0.24 eV (1.6%) and at most 1.0 eV, which passes the limit of 3% that was set beforehand. On 58 measured first bands of closed shells, many with heavy atoms, G₀W₀ is off by a mean of 0.15 eV (1.3%) and at most 0.5 eV, which passes the limit of 3% that was set beforehand. Radicals' aren't checked.", "On 16 measured polarisabilities (of hydrides, halides, three metallocenes and OsO4), ωB97M-V is off by a mean of 0.31 Å³ (3.6%), which passes the limit of 6% that was set beforehand, as do its trends. It had no case like this one, so this counts as unchecked."], "vertical_ionisation_energy_eV": {"ωB97M-V": 6.96, "PBE0-D3(BJ)": 6.94, "r²SCAN-D4": 6.99, "B2GP-PLYP-D3(BJ)": 6.91, "CCSD(T)": 6.96}, "Hartree–Fock_orbitals_[binding_eV,kinetic_eV,electrons]": [[7.7, 24.6, 1, "moved to the ionisation energy"], [9.5, 28.7, 4], [10.1, 37.3, 1], [11.0, 38.6, 1], [13.0, 32.2, 1], [13.2, 37.0, 2], [13.6, 24.2, 2], [13.7, 32.4, 1], [14.7, 26.3, 4], [15.2, 31.0, 1], [15.7, 31.3, 3], [16.7, 39.6, 2], [16.9, 34.0, 2], [18.9, 25.9, 2], [22.0, 39.5, 4], [24.9, 37.0, 2], [27.3, 43.8, 4], [31.0, 82.8, 2], [31.5, 341.1, 10], [122.6, 166.8, 6], [178.6, 88.6, 2], [305.4, 435.9, 14]], "BEB_cross_section_Å²": {"8 eV": 0.195, "10 eV": 0.713, "12 eV": 1.83, "15 eV": 3.7, "20 eV": 7.63, "30 eV": 13.2, "50 eV": 17.8, "70 eV": 18.7, "100 eV": 18.1, "200 eV": 14.4, "500 eV": 8.58, "1000 eV": 5.28}, "its_peak": {"eV": 72, "Å²": 18.7}, "BEB_rate_coefficient_for_Maxwellian_electrons_m³_per_s": {"kT = 2 eV": {"value": 1e-15, "with_the_methods'_highest_and_lowest_ionisation_energies": [1e-15, 1e-15]}, "kT = 3 eV": {"value": 5.9e-15, "with_the_methods'_highest_and_lowest_ionisation_energies": [5.9e-15, 6e-15]}, "kT = 5 eV": {"value": 3.1e-14, "with_the_methods'_highest_and_lowest_ionisation_energies": [3.1e-14, 3.1e-14]}, "kT = 10 eV": {"value": 1.4e-13, "with_the_methods'_highest_and_lowest_ionisation_energies": [1.4e-13, 1.4e-13]}}, "on_G₀W₀'s_levels": {"G₀W₀_levels_[binding_eV,kinetic_eV,electrons,make-up]": [[7.2, 27.6, 1, "49% Ga 4p, 23% Ga 4s"], [9.2, 29.9, 4, "97% C 2p"], [9.5, 40.0, 1, "71% C 2p"], [10.0, 41.0, 1, "73% C 2p"], [12.1, 38.2, 2, "69% C 2p, 29% H 1s"], [12.3, 33.7, 1, "63% C 2p"], [12.5, 25.5, 2, "94% C 2p"], [12.7, 34.6, 1, "63% C 2p"], [13.9, 27.9, 5, "60% C 2p, 32% H 1s"], [14.3, 32.0, 3, "69% C 2p, 21% H 1s"], [14.8, 40.0, 2, "95% C 2p"], [15.4, 35.4, 2, "40% C 2p, 36% H 1s"], [17.1, 26.5, 2, "62% C 2p, 25% H 1s"], [19.3, 41.1, 4, "52% C 2p, 30% C 2s"], [21.9, 48.3, 2, "48% C 2s, 36% H 1s"], [23.2, 67.1, 2, "54% C 2s, 26% C 2p"], [23.4, 45.9, 2, "59% C 2s, 26% C 2p"], [25.6, 343.7, 10, "97% Ga 3d"], [26.2, 41.4, 2, "71% C 2s"], [104.8, 165.7, 6, "100% Ga 3p", "DFT's"], [155.6, 87.9, 2, "99% Ga 3s", "DFT's"], [279.6, 435.4, 14, "99% C 1s", "DFT's"]], "BEB_cross_section_Å²": {"8 eV": 0.132, "10 eV": 0.762, "12 eV": 1.98, "15 eV": 4.4, "20 eV": 9.0, "30 eV": 15.3, "50 eV": 20.2, "70 eV": 21.1, "100 eV": 20.3, "200 eV": 16.1, "500 eV": 9.57, "1000 eV": 5.88}, "its_peak": {"eV": 70, "Å²": 21.1}, "BEB_rate_coefficient_for_Maxwellian_electrons_m³_per_s": {"kT = 2 eV": 1.1e-15, "kT = 3 eV": 6.7e-15, "kT = 5 eV": 3.5e-14, "kT = 10 eV": 1.6e-13}, "agreement": "Its first level, at 7.18 eV, is 3% above ωB97M-V's vertical ionisation energy. Its peak is 13% above that on Hartree–Fock's levels, and its rate at kT = 3 eV is 13% above theirs."}, "in_ωB97M-V": {"dipole_moment_D": 0.51, "mean_polarisability_Å³": 18.2}, "atoms_in_ωB97X-D3(BJ)_Å": "Ga 0.000 0.000 0.000; C 1.606 -0.645 0.981; H 2.467 -0.660 0.291; H 1.480 -1.648 1.410; H 1.839 0.062 1.796; C -0.962 2.376 -1.530; C -0.852 3.652 -2.087; C 0.331 4.379 -1.934; C 1.400 3.830 -1.223; C 1.283 2.553 -0.668; C 0.101 1.804 -0.812; H -1.894 1.816 -1.658; H -1.691 4.082 -2.643; H 0.419 5.379 -2.370; H 2.327 4.399 -1.101; H 2.130 2.136 -0.113", "run_times": ["ωB97X-D3(BJ) relaxations of a neutral species, with its vibrations, and its single points in four functionals and with spin–orbit coupling, and its ions at that structure, its Hartree–Fock orbitals and its dipole in small fields, in PySCF (16 atoms): 850 s on 8 vCPUs (AMD EPYC).", "ωB97X-D3(BJ) single points of a neutral and its cation, with the neutral's Hartree–Fock orbitals and G0W0 levels, in PySCF (16 atoms): 260 s on 8 vCPUs (AMD EPYC)."]}